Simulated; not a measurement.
{"formula": "Sr2PdGa3Al4", "space_group": "P-4m2", "property": "optical response and colour of a metal", "method": {"name": "r²SCAN", "program": "dft", "known_error": "In our tests on 21 metals, its reflectance near 633 nm missed the measured one by 4 percentage points in the median, but by 19 to 28 in copper, TiN and AuAl₂, and in an earlier test by 38 in VN."}, "notes": ["The spectrum is that of independent particles, without local fields or spin–orbit coupling. The free electrons' damping isn't calculated, but taken as 0.1 eV. The transitions between bands are smeared by 0.1 eV, and their lifetimes, which would smooth peaks and dips, are left out.", "A reflectance is a flat surface's at normal incidence, and the colour is that of its mirror reflection in daylight. They and ε are means over polarisations. The film is free-standing and has that mean ε, and the sunlight is AM1.5G. The sphere is far smaller than the wavelength, and a value for a range is a mean over photon energy.", "The lowest plasmon is taken as the first energy at which ε₁ rises through zero with an ε₂ under 2, or under 5 if that zero is sharp. The strongest peak of energy loss can lie far higher. Over 8 eV ε₁ often grazes zero, so the plasmon can be many eV wide, and another zero could have counted. Its energy hasn't been tested against measurement."], "structure": {"cell": {"a": 4.343, "c": 10.988}, "sites": [["Sr", "2g", 0, 0.5, 0.2454], ["Pd", "1a", 0, 0, 0], ["Ga", "1b", 0.5, 0.5, 0], ["Ga", "2g", 0, 0.5, 0.6396], ["Al", "1c", 0.5, 0.5, 0.5], ["Al", "1d", 0, 0, 0.5], ["Al", "2g", 0, 0.5, 0.8781]], "relaxed_in": "r²SCAN", "starting_structure": "a calculated one from the Alexandria database"}, "values": {"unscreened_plasma_energy_of_free_electrons_eV": 4.44, "least_unscreened_plasma_energy_over_polarisations_eV": 2.72, "polarisation_of_plasmon_and_onset": "across c", "lowest_plasmon_eV": 13.05, "interband_onset_eV": null, "reflectance_percent": {"450 nm": 57, "550 nm": 57, "633 nm": 51, "650 nm": 50}, "permittivity_at_633_nm": {"ε1": 8.6, "ε2": 21}, "interband_ε2": {"0.5 eV": 42, "0.75 eV": 42, "1 eV": 22, "1.25 eV": 19, "1.5 eV": 17, "2 eV": 22, "3 eV": 20, "5 eV": 5.8}, "colour_CIELAB": {"L*": 80, "a*": -3, "b*": -1, "C*": 3}, "sunlight_absorbed_by_an_opaque_piece_percent": 42, "daylight_through_a_10_nm_film_percent": 17, "width_of_hyperbolic_range_eV": 0.0, "absorption_of_a_small_sphere_in_water_um2_per_um3": {"400 to 700 nm": 12, "700 to 1350 nm": 6.8}, "mean_interband_ε2_from_800_to_2500_nm": 28}, "ground_state": {"method": "r²SCAN", "program": "dft", "energy_above_hull_meV_per_atom": 56, "magnetic_order": "none"}, "notes_on_the_results": {"notes": ["The free electrons' plasma energy is 4.44 eV (5.1 across c and 2.7 along c). The plasmon is given for light polarised across c, where the crystal conducts best. That polarisation's ε₁ first rises through zero at 1.49 eV, but with an ε₂ of 12 that is too damped to count as a plasmon. The lowest zero that is sharp, or has little loss, is the plasmon at 13.05 eV.", "Up to 8 eV, the mean ε₂ of the transitions between bands has a local peak of 27 at 2.2 eV. For light polarised across c, the ε₂ of the transitions between bands is already over 1 at 0.3 eV, the lowest energy that is looked at, so no onset is given. A clear window, in which it stays under 1 just above the plasmon, is looked for only where the plasmon lies under 5 eV.", "At 633 nm, depending on the polarisation, it reflects 49% across c and 55% along c, a contrast of 7 points by the unrounded values.", "Between 0.5 and 5 eV, a small sphere of it in water absorbs with its most prominent peak at 1.45 eV, where its cross-section for each volume is 9.7 μm² per μm³ and ε is −1.7 + 13i for the polarisation that absorbs most. By 5 eV that cross-section has risen further, to 91. The sphere's plasmon needs ε₁ near −3.5 and a small ε₂.", "From 0.98 eV to 1.48 eV, ε₁ is negative for one polarisation and positive for another, and that is the widest of several such stretches. But to count as hyperbolic it has to be larger in size than ε₂ in both, and no such range is 0.05 eV wide. Within that stretch it comes nearest at 1.37 eV, where ε is −5.0 + 14i across c and 9.0 + 25i along c."]}, "run_times": {"this_property": ["r²SCAN single point with independent-particle optics (10 atoms, 294 k-points, 147-point k-mesh for the optics, 121 bands, k·p interpolation between the k-points): 65 s on 4 vCPUs (AMD EPYC)."]}}